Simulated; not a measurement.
{"formula": "C17H18N2O3", "space_group": "P-1", "property": "effective masses", "method": {"name": "r²SCAN+rVV10 without spin–orbit coupling or phonons, as the bare bands' conductivity masses, averaged over each edge's carriers at 300 K", "program": "The DFT code and BoltzTraP2 26.3.1"}, "notes": ["A carrier's mass is the harmonic mean over directions.", "The distance to the next band is the least at one k-point, among the states within 0.1 eV of the edge.", "A density-of-states mass gives the effective density of states at 300 K, and can lie under the conductivity mass where a band isn't parabolic.", "Values are capped at 50 mₑ. A heavier mass is only rough, and the interpolation's noise can make it far too light.", "Coordinates of k are in the reciprocal axes of the conventional cell.", "The remaining notes are on the crystal's structure and ground state.", "In a crystal of molecules, the gap in r²SCAN+rVV10 was typically 35 to 45% narrower than by G₀W₀ in our tests."], "values": {"electron_mass_mₑ": 7.6, "electron_masses_by_direction_mₑ": {"at 2° from a": 2.9, "at 9° from [1−1−1]": 32, "at 14° from [01−1]": "over 50"}, "electron_density_of_states_mass_mₑ": 6.1, "effective_density_of_conduction_states_at_300_K_per_cm3": 3.8e+20, "conduction_bottom_at": "zone-boundary point k = (0.5, 0, 0.5)", "distance_to_the_next_conduction_band_eV": 0.05, "hole_mass_mₑ": 10, "hole_masses_by_direction_mₑ": {"at 18° from [10−1]": 5.1, "at 13° from a": 13, "at 18° from the normal to the ac plane": 44}, "hole_density_of_states_mass_mₑ": 7.0, "effective_density_of_valence_states_at_300_K_per_cm3": 4.7e+20, "valence_top_at": "Γ", "distance_to_the_next_valence_band_eV": 0.2}, "structure": {"cell": {"a": 5.539, "b": 10.16, "c": 12.695, "alpha": 86.78, "beta": 78.34, "gamma": 85.3}, "sites": [["C", "2i", 0.0127, 0.2044, 0.3425], ["C", "2i", 0.0089, 0.9899, 0.7734], ["C", "2i", 0.0831, 0.7146, 0.5723], ["C", "2i", 0.1029, 0.8897, 0.2841], ["C", "2i", 0.1245, 0.8924, 0.687], ["C", "2i", 0.1518, 0.5313, 0.2122], ["C", "2i", 0.1923, 0.0713, 0.1419], ["C", "2i", 0.192, 0.4621, 0.1193], ["C", "2i", 0.1958, 0.0386, 0.8334], ["C", "2i", 0.3243, 0.7254, 0.5149], ["C", "2i", 0.328, 0.5203, 0.2781], ["C", "2i", 0.3653, 0.902, 0.6282], ["C", "2i", 0.4081, 0.381, 0.0923], ["C", "2i", 0.4399, 0.6397, 0.4248], ["C", "2i", 0.4179, 0.6333, 0.8421], ["C", "2i", 0.4648, 0.8195, 0.5447], ["C", "2i", 0.4569, 0.5634, 0.7492], ["H", "2i", 0.0446, 0.1616, 0.6631], ["H", "2i", 0.0305, 0.3593, 0.4467], ["H", "2i", -0.016, 0.5948, 0.2342], ["H", "2i", 0.1122, 0.1551, 0.0994], ["H", "2i", 0.0576, 0.4714, 0.068], ["H", "2i", 0.0979, 0.6316, 0.3897], ["H", "2i", 0.1001, 0.1099, 0.8917], ["H", "2i", 0.1987, 0.2178, 0.2989], ["H", "2i", 0.205, 0.8215, 0.2245], ["H", "2i", 0.2276, 0.9188, 0.3338], ["H", "2i", 0.2752, -0.0019, 0.0831], ["H", "2i", 0.3402, 0.1049, 0.1762], ["H", "2i", 0.2775, 0.9573, 0.8776], ["H", "2i", 0.2535, 0.6989, 0.8643], ["H", "2i", 0.3437, 0.0893, 0.7808], ["H", "2i", 0.3225, 0.5732, 0.6981], ["H", "2i", 0.3475, 0.1717, 0.499], ["H", "2i", 0.4779, 0.9757, 0.6478], ["O", "2i", 0.3047, 0.3301, 0.9333], ["O", "2i", 0.3353, 0.3844, 0.6005], ["O", "2i", 0.3622, 0.7676, 0.0252], ["N", "2i", 0.2749, 0.5928, 0.3708], ["N", "2i", 0.453, 0.3097, 0.9936]], "relaxed_in": "r²SCAN+rVV10", "starting_structure": "a measured one from the Crystallography Open Database"}, "ground_state": {"method": "r²SCAN+rVV10", "program": "dft", "energy_above_hull_meV_per_atom": 229, "magnetic_order": "none"}, "notes_on_the_results": {"notes": ["Electrons, whose edge lies at the zone-boundary point k = (0.5, 0, 0.5): 2.87 mₑ at 2° from a, 32.5 at 9° from [1−1−1] and 60 at 14° from [01−1], with a harmonic mean of 7.57. Their density-of-states mass, with all bands and valleys, is 6.11 mₑ. At the edge's own wavevector, the next band lies 0.12 eV higher. Among the states within 0.1 eV of the edge, that vertical distance falls to about 0.05 eV.", "The remaining notes are on the crystal's structure and ground state.", "Its volume ends 8% smaller than in the measured structure from which it began. The calculation leaves out thermal and zero-point expansion."], "on_the_method": {"known_error": "We have no test on crystals of molecules or on bands as narrow as its electrons' and holes', whose masses depend strongly on the functional, and whose real carriers often hop as small polarons."}}, "run_times": {"this_property": ["r²SCAN+rVV10 single point with band energies, 4 runs (80 atoms, 16 k-points): from 18 s (bands at 43 k-points) to 2.7 min (bands at 320 k-points) on 16 vCPUs (Intel Xeon), summing to 6.5 min.", "BoltzTraP2, band interpolation and Boltzmann transport (80 atoms, 5 bands, 296 irreducible k-points): 4 s on 4 vCPUs (Intel Xeon).", "Together these used 1.8 vCPU-hours."]}}